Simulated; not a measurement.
{"material": "amorphous Hf₇₄Zr₁₈La₈ oxynitride with 37% N", "family": "amorphous high-κ oxides", "design": {"base": "Hf", "second": "La", "second_percent": 8, "third": "Zr", "third_percent": 18, "fourth": null, "fourth_percent": 0, "nitrogen": 37}, "nominal_atomic_percent": {"Hf": 27.88, "La": 3.01, "N": 23.06, "O": 39.26, "Zr": 6.78}, "method": "One cell of this glass, which learned potentials quenched from the melt and DFT then relaxed. One cell's values scatter about the glass's. Springs kept the hot anions from pairing. So fast a quench leaves more disorder than a real glass has, and the composition may really crystallise or unmix. VASP then calculated the cells in r²SCAN+rVV10 at one k-point, without spin. A cell counts as relaxed if no force is over 0.15 eV/Å. A learned potential proposes how the ions follow a strain or a field, and directions in which it slides are pinned. That can leave one cell's modulus a fifth too high. The moduli are Voigt's averages, an upper bound. Neighbours are counted within 1.32 times the cation's usual distance to its three nearest anions, and their means are over the cations. The mean bond length averages each kind of bond's median. The formation energy is from the elements' crystals and molecules, whose runs had their own cutoff and k-meshes, with no correction. The electrons' responses are plain r²SCAN's. The spectrum is of independent electrons on a finer mesh, with the empty bands raised by HSE06's shift. Tauc's line is fitted where α is 30,000 to 200,000 per cm, and no gap is given where it ends well below the cells' lowest transitions. The index is at 633 nm, from ε∞ in a finite field, with that spectrum's dispersion.", "check_against_measurements": {"summary": "Against measurements on dense films and bulk glasses of oxides and oxynitrides, this method's mean error, and its root-mean-square error in a change, were: density 1% low and 5% (45 cases); Young's modulus 18% low and 21% (29 cases); index 1% high and 3% (34 cases); dielectric constant κ 3% low and 37% (76 cases); Tauc gap 13% low and 23% (31 cases, and 1 with no value). Over amorphous materials of all sorts, they were 1% high and 2% for 50 bond lengths, and 1% high and 13% for 53 coordination numbers. No formation energy or thermal conductivity was compared.", "properties": {"density": {"bar": "met", "least_change_taken_as_resolved": "12%"}, "Young's modulus": {"bar": "missed, with an error in a change of 21% (23% among films), against a bar of 11% and 64% for predicting no change", "least_change_taken_as_resolved": "26%"}, "refractive index": {"bar": "missed, with an error in a change of 4.1% among films, against a bar of 3.5% and 19% for predicting no change", "least_change_taken_as_resolved": "7%"}, "dielectric constant κ": {"bar": "missed, with an error in a change of 37% (45% among films), against a bar of 15% and 90% for predicting no change", "least_change_taken_as_resolved": "57%"}, "Tauc gap": {"bar": "missed, with an error in a change of 23%, against a bar of 9% and 39% for predicting no change", "least_change_taken_as_resolved": "26%"}, "mean bond length": {"bar": "missed, with an error in a change of 2.7% among films, against a bar of 2% and 22% for predicting no change", "least_change_taken_as_resolved": "4%"}, "mean coordination number": {"bar": "missed, with an error in a change of 13% (15% among films), against a bar of 10% and 69% for predicting no change", "least_change_taken_as_resolved": "17%"}}}, "atoms_in_the_cell": {"Hf": 29, "La": 3, "N": 23, "O": 40, "Zr": 6}, "density_g_per_cm3": 8.861, "youngs_modulus_gpa": 150.983, "mean_coordination": 6.026, "mean_bond_length_angstrom": 2.171, "formation_energy_ev_per_atom": -2.943, "static_dielectric_constant": 22.152, "refractive_index": 2.383, "tauc_gap_ev": 3.658, "bulk_modulus_gpa": 140.283, "shear_modulus_gpa": 57.164, "electronic_dielectric_constant": 5.376, "hse06_gap_between_levels_at_gamma_ev": 3.721, "failures": [], "structure_from_the_learned_potential": {"cubic_cell_side_angstrom": 11.014, "positions_angstrom": {"Hf": [[6.099, 4.122, 4.657], [3.361, 5.396, 10.413], [6.99, 2.057, 10.97], [7.881, 8.432, 10.863], [0.87, 2.734, 3.978], [2.99, 9.434, 3.705], [9.32, 0.89, 5.422], [3.687, 0.167, 7.0], [6.679, 2.472, 7.534], [5.691, 0.895, 4.072], [9.331, 4.38, 5.651], [1.217, 2.949, 0.475], [1.391, 10.294, 10.038], [9.488, 4.489, 9.313], [7.901, 6.904, 4.603], [3.195, 3.988, 6.883], [2.052, 5.269, 2.359], [5.954, 10.178, 9.259], [0.576, 6.986, 10.776], [8.941, 10.941, 8.49], [5.286, 6.927, 2.115], [6.911, 5.356, 10.672], [4.45, 3.212, 1.672], [8.267, 2.646, 2.99], [5.766, 8.721, 6.122], [6.351, 5.72, 7.722], [3.672, 1.557, 9.839], [10.189, 0.518, 1.113], [3.987, 6.34, 5.025]], "La": [[0.615, 2.126, 7.979], [2.615, 7.657, 8.014], [9.586, 7.605, 7.753]], "N": [[8.561, 1.52, 7.18], [9.747, 2.716, 4.507], [9.766, 6.415, 5.513], [7.118, 6.805, 1.106], [4.182, 4.369, 5.134], [0.794, 9.811, 0.981], [8.402, 1.606, 1.261], [5.999, 9.282, 0.017], [6.008, 2.757, 3.096], [1.94, 10.417, 7.81], [0.087, 2.095, 1.983], [7.77, 0.807, 4.098], [5.063, 1.367, 0.431], [7.798, 9.238, 8.851], [7.955, 6.095, 9.04], [2.5, 3.235, 2.499], [5.865, 6.354, 4.013], [1.014, 8.862, 4.128], [8.273, 4.902, 3.498], [4.125, 5.397, 1.512], [7.384, 4.427, 6.346], [1.431, 5.096, 0.406], [1.704, 1.354, 10.249]], "O": [[5.377, 10.701, 5.734], [0.527, 8.528, 9.357], [7.532, 3.393, 9.366], [0.253, 6.724, 2.177], [1.616, 3.141, 5.932], [3.421, 3.344, 10.779], [2.612, 7.284, 10.328], [0.351, 0.896, 5.368], [3.836, 0.134, 2.985], [8.896, 4.755, 0.363], [7.284, 7.325, 6.576], [5.833, 2.226, 5.721], [2.631, 6.797, 3.614], [5.261, 5.913, 9.641], [0.683, 4.776, 3.946], [10.144, 3.996, 7.455], [9.704, 7.507, 0.365], [10.353, 0.165, 9.872], [5.195, 3.935, 7.811], [2.255, 6.017, 6.162], [9.959, 10.614, 3.064], [2.717, 10.755, 5.288], [8.923, 7.881, 3.074], [8.674, 9.81, 1.032], [5.188, 0.985, 8.347], [4.094, 8.588, 2.154], [4.09, 8.484, 5.067], [0.718, 8.012, 6.634], [9.829, 10.136, 6.742], [4.704, 9.388, 7.812], [10.776, 6.034, 9.235], [2.703, 5.056, 8.536], [7.341, 0.722, 9.495], [4.816, 6.866, 6.899], [10.782, 3.146, 10.007], [3.562, 10.457, 10.24], [3.049, 2.055, 7.793], [7.185, 8.912, 4.625], [6.185, 10.57, 2.49], [6.174, 3.787, 0.607]], "Zr": [[7.977, 9.978, 3.01], [10.861, 8.799, 2.416], [0.869, 10.032, 6.054], [0.765, 6.776, 4.94], [9.126, 6.019, 1.877], [4.636, 10.391, 1.111]]}}, "structure_relaxed_by_dft": {"cubic_cell_side_angstrom": 11.0, "positions_angstrom": {"Hf": [[6.141, 4.059, 4.607], [3.33, 5.408, 10.428], [6.894, 2.037, 10.946], [7.86, 8.314, 10.76], [0.898, 2.727, 4.076], [2.994, 9.354, 3.692], [9.295, 0.904, 5.447], [3.673, 0.219, 7.014], [6.668, 2.483, 7.561], [5.778, 0.892, 4.034], [9.323, 4.432, 5.67], [1.126, 3.014, 0.581], [1.416, 10.212, 9.999], [9.506, 4.544, 9.336], [7.873, 6.989, 4.584], [3.212, 4.019, 6.914], [2.015, 5.301, 2.422], [5.897, 10.179, 9.243], [0.635, 7.166, 10.699], [8.884, 10.909, 8.474], [5.304, 6.876, 2.093], [6.884, 5.28, 10.677], [4.37, 3.148, 1.691], [8.728, 2.708, 2.861], [5.794, 8.788, 6.138], [6.371, 5.742, 7.719], [3.539, 1.541, 9.903], [10.06, 0.585, 0.929], [4.033, 6.335, 5.026]], "La": [[0.56, 2.122, 7.949], [2.677, 7.616, 7.934], [9.607, 7.612, 7.697]], "N": [[8.575, 1.542, 7.222], [9.807, 2.732, 4.637], [9.736, 6.467, 5.485], [7.131, 6.747, 1.099], [4.247, 4.36, 5.17], [1.034, 9.2, 0.802], [8.296, 1.465, 1.2], [6.012, 9.216, 0.003], [5.812, 2.715, 3.087], [1.909, 10.528, 7.837], [10.715, 2.336, 2.007], [7.884, 0.825, 3.988], [4.982, 1.347, 0.424], [7.698, 9.226, 8.768], [7.941, 6.176, 9.105], [2.353, 3.215, 2.467], [5.911, 6.319, 3.983], [0.992, 8.901, 4.1], [8.323, 4.808, 3.498], [4.069, 5.36, 1.548], [7.392, 4.435, 6.378], [1.366, 5.236, 0.479], [1.608, 1.227, 10.616]], "O": [[5.39, 10.742, 5.745], [0.458, 8.55, 9.19], [7.51, 3.441, 9.384], [0.153, 6.638, 2.61], [1.672, 3.044, 5.97], [3.277, 3.35, 10.753], [2.673, 7.313, 10.207], [0.348, 0.852, 5.271], [3.81, 0.067, 2.95], [8.876, 4.665, 0.417], [7.283, 7.334, 6.552], [5.958, 2.214, 5.7], [2.676, 6.856, 3.613], [5.241, 5.862, 9.658], [0.767, 4.731, 4.104], [10.141, 4.03, 7.471], [9.761, 7.436, 0.483], [10.349, 0.125, 9.812], [5.188, 3.934, 7.805], [2.297, 5.988, 6.128], [10.057, 10.624, 2.776], [2.749, 10.663, 5.311], [8.855, 7.93, 3.026], [8.736, 9.757, 0.858], [5.126, 1.03, 8.371], [4.152, 8.53, 2.16], [4.155, 8.471, 5.061], [0.758, 8.014, 6.577], [9.838, 10.162, 6.751], [4.632, 9.425, 7.783], [10.736, 6.093, 9.217], [2.697, 5.107, 8.537], [7.285, 0.754, 9.433], [4.842, 6.88, 6.901], [10.811, 3.165, 9.972], [3.57, 10.409, 10.199], [2.978, 2.124, 7.919], [7.196, 8.984, 4.605], [6.196, 10.564, 2.432], [6.079, 3.745, 0.627]], "Zr": [[8.008, 10.012, 2.877], [10.851, 8.736, 2.345], [0.882, 10.02, 6.017], [0.737, 6.788, 4.878], [9.149, 5.978, 1.903], [4.608, 10.306, 1.103]]}}, "run_times": ["melt and quench on the learned potential PET-MAD-S 1.6 (with VASP's single points, to correct its pressure), 6 runs (98 to 101 atoms): 7,069 to 14,544 s each on 4 vCPUs (AMD EPYC).", "r²SCAN+rVV10 relaxation in VASP, 6 runs (98 to 101 atoms): 674 to 3,944 s each on 16 vCPUs (AMD EPYC).", "r²SCAN response to a field in VASP, 4 runs (98 to 101 atoms): 1,855 to 3,583 s each on 16 vCPUs (AMD EPYC, Intel Xeon).", "r²SCAN+rVV10 force constants in VASP, 4 runs (98 to 101 atoms): 828 to 904 s each on 16 vCPUs (AMD EPYC).", "r²SCAN+rVV10 elastic constants in VASP, 6 runs (98 to 101 atoms): 1,246 to 3,095 s each on 16 vCPUs (AMD EPYC, Intel Xeon).", "HSE06 levels in VASP, 4 runs (98 to 101 atoms): 261 to 529 s each on 16 vCPUs (AMD EPYC, Intel Xeon).", "r²SCAN optical spectrum in VASP, 4 runs (98 to 101 atoms): 681 to 1,295 s each on 16 vCPUs (AMD EPYC, Intel Xeon)."]}